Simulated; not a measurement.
{"material": "amorphous C₇₉B₁₂H₉ at 2.801 g/cm³", "family": "covalent amorphous films", "design": {"base": "C", "second": "H", "second_percent": 9, "third": "B", "third_percent": 12, "fourth": null, "fourth_percent": 0, "packing": 89}, "nominal_atomic_percent": {"B": 12.0, "C": 79.0, "H": 9.0}, "method": "One cell of this glass, which learned potentials quenched from the melt and DFT then relaxed. One cell's values scatter about the glass's. Springs hindered gas molecules from forming while it was hot, and where there is Si they also hinder any O from bonding to C or H. The density is an input. So fast a quench leaves far more dangling bonds than a real film has, and the composition may really crystallise or unmix. VASP then calculated the cells in r²SCAN+rVV10 at one k-point, without spin. A cell counts as relaxed if no force is over 0.15 eV/Å. A learned potential proposes how the ions follow a strain or a field, and directions in which it slides are pinned. That can leave one cell's modulus a fifth too high. The moduli are Voigt's averages, an upper bound. Neighbours are counted within 0.4 Å of the sum of their covalent radii but not across four-membered rings, and their means are over the atoms other than hydrogen. The mean bond length averages each kind of bond's median, and leaves out bonds to hydrogen. The formation energy is from the elements' crystals and molecules, whose runs had their own cutoff and k-meshes, with no correction. The electrons' responses are plain r²SCAN's. The spectrum is of independent electrons on a finer mesh, with the empty bands raised by HSE06's shift. The index is at 633 nm, from ε∞ in a finite field, with that spectrum's dispersion. A defect's absorption can pull a cell's index below √ε∞.", "check_against_measurements": {"summary": "Against measurements on deposited films, at their measured densities, this method's mean error, and its root-mean-square error in a change, were: Young's modulus 15% high and 31% (9 cases, and 4 with no value); index 31% high and 76% (10 cases, and 7 with no value); dielectric constant κ 4% low and 23% (13 cases, and 1 with no value). Over amorphous materials of all sorts, they were 1% high and 2% for 50 bond lengths, and 1% high and 13% for 53 coordination numbers. The index did no better than predicting no change. No formation energy or thermal conductivity was compared.", "properties": {"Young's modulus": {"bar": "missed, with an error in a change of 31%, against a bar of 22% and 143% for predicting no change", "least_change_taken_as_resolved": "37%"}, "dielectric constant κ": {"bar": "missed, with an error in a change of 23%, against a bar of 15% and 40% for predicting no change", "least_change_taken_as_resolved": "27%"}, "mean bond length": {"bar": "missed, with an error in a change of 2.7% among films, against a bar of 2% and 22% for predicting no change", "least_change_taken_as_resolved": "4%"}, "mean coordination number": {"bar": "missed, with an error in a change of 13% (15% among films), against a bar of 10% and 69% for predicting no change", "least_change_taken_as_resolved": "17%"}}, "failed": {"refractive index": "an error in a change of 76%, against a bar of 3.5% and 18% for predicting no change"}}, "atoms_in_the_cell": {"B": 12, "C": 82, "H": 10}, "density_g_per_cm3": 2.801, "youngs_modulus_gpa": 542.302, "mean_coordination": 3.691, "mean_bond_length_angstrom": 1.531, "formation_energy_ev_per_atom": 0.454, "pressure_gpa": 9.481, "bulk_modulus_gpa": 293.429, "shear_modulus_gpa": 227.48, "failures": [], "structure_from_the_learned_potential": {"cubic_cell_side_angstrom": 8.736, "positions_angstrom": {"B": [[3.601, 6.43, 1.148], [5.646, 0.609, 0.443], [0.951, 8.231, 2.17], [1.143, 5.821, 1.342], [3.009, 5.45, 7.792], [3.27, 0.286, 0.431], [2.386, 2.407, 3.839], [4.601, 0.975, 6.961], [6.775, 2.306, 7.376], [3.777, 7.324, 6.535], [3.454, 8.375, 4.935], [6.343, 1.183, 3.085]], "C": [[5.597, 4.271, 7.984], [4.486, 6.718, 2.501], [4.596, 5.067, 5.939], [2.648, 6.966, 7.583], [0.27, 5.511, 3.416], [0.017, 3.61, 1.359], [4.74, 8.404, 6.111], [4.656, 2.558, 2.801], [2.307, 2.758, 7.462], [5.678, 4.964, 6.767], [6.67, 2.211, 5.863], [0.935, 4.009, 6.032], [2.184, 0.45, 5.275], [5.928, 6.704, 4.512], [0.067, 6.817, 7.321], [4.649, 3.143, 8.153], [6.73, 4.597, 2.712], [7.272, 7.065, 2.233], [0.915, 6.479, 4.113], [3.907, 3.518, 0.682], [7.493, 5.581, 0.166], [0.65, 4.145, 3.672], [7.735, 0.64, 3.316], [2.179, 4.08, 3.998], [2.738, 1.344, 1.525], [7.304, 4.539, 4.913], [5.429, 2.283, 5.238], [6.962, 5.425, 6.388], [3.539, 1.579, 2.885], [7.09, 5.932, 5.05], [8.089, 5.484, 7.468], [2.674, 2.759, 1.025], [4.027, 2.125, 5.979], [8.301, 2.879, 7.647], [6.262, 7.909, 8.673], [2.532, 5.318, 1.702], [0.646, 7.802, 3.708], [2.124, 4.735, 5.478], [8.504, 5.073, 1.194], [6.489, 3.902, 3.844], [4.554, 5.926, 4.742], [6.0, 4.211, 1.589], [4.071, 0.23, 3.466], [8.142, 8.1, 2.93], [0.314, 2.673, 0.229], [4.862, 3.414, 1.752], [0.058, 7.591, 8.688], [1.766, 2.828, 8.661], [3.368, 4.953, 0.478], [5.542, 8.7, 3.627], [7.834, 5.618, 2.509], [1.54, 2.602, 6.274], [5.838, 8.142, 5.087], [2.962, 4.906, 3.035], [1.395, 7.076, 6.6], [1.219, 7.296, 0.9], [0.048, 4.226, 7.189], [3.304, 6.813, 5.128], [1.255, 1.004, 1.909], [0.859, 0.136, 4.682], [0.387, 3.205, 2.593], [0.227, 1.976, 6.582], [0.416, 0.626, 7.079], [5.867, 7.244, 3.002], [7.382, 7.127, 0.602], [8.71, 1.27, 4.192], [3.329, 4.559, 6.476], [1.904, 6.238, 5.268], [0.163, 0.286, 8.365], [2.553, 1.889, 5.329], [8.59, 3.74, 4.969], [5.483, 1.765, 8.094], [0.166, 1.263, 0.746], [5.678, 2.634, 3.823], [6.305, 4.718, 0.327], [8.143, 2.247, 5.278], [3.649, 3.153, 7.021], [2.673, 7.538, 0.29], [3.562, 7.775, 2.938], [0.95, 1.941, 3.072], [1.127, 8.514, 6.144], [4.074, 5.585, 3.397]], "H": [[6.087, 1.043, 1.663], [4.509, 0.206, 0.874], [3.444, 0.74, 7.944], [8.081, 7.377, 6.723], [2.265, 3.323, 1.846], [7.946, 1.231, 1.259], [6.824, 8.453, 5.44], [6.543, 8.05, 7.632], [2.522, 7.595, 2.791], [5.401, 7.237, 8.634]]}}, "structure_relaxed_by_dft": {"cubic_cell_side_angstrom": 8.736, "positions_angstrom": {"B": [[3.622, 6.459, 1.14], [5.578, 0.554, 0.315], [0.971, 8.22, 2.168], [1.145, 5.786, 1.284], [3.032, 5.475, 7.774], [3.241, 0.299, 0.425], [2.381, 2.398, 3.848], [4.687, 1.009, 6.898], [6.797, 2.299, 7.376], [3.759, 7.39, 6.511], [3.484, 8.413, 4.934], [6.356, 1.126, 2.938]], "C": [[5.589, 4.299, 7.988], [4.478, 6.722, 2.523], [4.598, 5.05, 5.92], [2.669, 6.984, 7.565], [0.219, 5.502, 3.477], [8.727, 3.59, 1.367], [4.765, 8.432, 6.092], [4.656, 2.577, 2.825], [2.296, 2.765, 7.479], [5.676, 4.95, 6.743], [6.68, 2.171, 5.866], [0.948, 3.992, 6.029], [2.182, 0.449, 5.27], [5.945, 6.721, 4.497], [0.072, 6.8, 7.309], [4.626, 3.169, 8.167], [6.717, 4.601, 2.726], [7.274, 7.06, 2.209], [0.91, 6.477, 4.135], [3.894, 3.537, 0.682], [7.491, 5.579, 0.153], [0.62, 4.13, 3.693], [7.745, 0.636, 3.304], [2.169, 4.092, 3.998], [2.748, 1.35, 1.541], [7.293, 4.507, 4.979], [5.433, 2.307, 5.267], [6.977, 5.31, 6.277], [3.54, 1.581, 2.895], [7.139, 5.969, 5.017], [8.119, 5.454, 7.472], [2.672, 2.771, 1.034], [4.027, 2.141, 6.007], [8.298, 2.86, 7.644], [6.248, 7.877, 8.636], [2.522, 5.349, 1.721], [0.658, 7.788, 3.702], [2.127, 4.737, 5.476], [8.495, 5.064, 1.204], [6.444, 3.937, 3.891], [4.575, 5.92, 4.736], [5.996, 4.223, 1.602], [4.083, 0.259, 3.493], [8.151, 8.091, 2.902], [0.303, 2.659, 0.236], [4.858, 3.445, 1.76], [0.058, 7.576, 8.681], [1.757, 2.829, 8.675], [3.383, 5.007, 0.467], [5.569, 8.706, 3.61], [7.829, 5.617, 2.504], [1.536, 2.603, 6.279], [5.869, 8.153, 5.067], [2.965, 4.905, 3.038], [1.401, 7.065, 6.588], [1.231, 7.277, 0.904], [0.06, 4.213, 7.194], [3.324, 6.817, 5.119], [1.255, 0.996, 1.91], [0.859, 0.123, 4.681], [0.348, 3.19, 2.6], [0.238, 1.961, 6.583], [0.421, 0.611, 7.077], [5.873, 7.249, 2.988], [7.384, 7.115, 0.581], [8.706, 1.254, 4.199], [3.323, 4.573, 6.475], [1.898, 6.239, 5.272], [0.162, 0.272, 8.363], [2.542, 1.906, 5.332], [8.584, 3.718, 4.977], [5.5, 1.795, 8.107], [0.156, 1.247, 0.744], [5.608, 2.741, 3.881], [6.299, 4.739, 0.319], [8.146, 2.22, 5.28], [3.636, 3.166, 7.039], [2.688, 7.553, 0.297], [3.56, 7.761, 3.054], [0.929, 1.93, 3.066], [1.123, 8.499, 6.14], [4.105, 5.549, 3.393]], "H": [[6.123, 1.129, 1.692], [4.53, 0.244, 0.951], [3.389, 0.77, 8.012], [8.074, 7.343, 6.708], [2.258, 3.327, 1.856], [7.942, 1.194, 1.264], [6.85, 8.459, 5.445], [6.529, 7.998, 7.587], [2.512, 7.621, 2.87], [5.384, 7.191, 8.613]]}}, "run_times": ["melt and quenches on learned NEPs in LAMMPS, and an anneal on PET-MAD-S 1.6, 6 runs (104 to 106 atoms): 3,708 to 6,597 s each on 4 vCPUs (AMD EPYC, Intel Xeon).", "r²SCAN+rVV10 relaxation in VASP, 6 runs (104 to 106 atoms): 265 to 640 s each on 16 vCPUs (AMD EPYC).", "r²SCAN response to a field in VASP, with no result, 3 runs: 47 to 2,070 s each on 16 vCPUs (AMD EPYC, Intel Xeon).", "r²SCAN+rVV10 elastic constants in VASP, 6 runs (104 to 106 atoms): 656 to 1,146 s each on 16 vCPUs (AMD EPYC).", "HSE06 levels in VASP, 4 runs (105 to 106 atoms): 40 to 67 s each on 16 vCPUs (AMD EPYC, Intel Xeon).", "r²SCAN optical spectrum in VASP, 4 runs (105 to 106 atoms): 176 to 325 s each on 16 vCPUs (AMD EPYC, Intel Xeon).", "r²SCAN response to a field in VASP (105 atoms): 1,116 s on 16 vCPUs (Intel Xeon).", "r²SCAN+rVV10 force constants in VASP (105 atoms): 445 s on 16 vCPUs (AMD EPYC)."]}